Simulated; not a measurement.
{"material": "amorphous B₁O₁.₀₉N₀.₂₇ on GaN", "family": "amorphous insulators on GaN and silicon carbide", "design": {"channel": "GaN", "host": "B", "guest": null, "share": 0.2, "nitrogen": 0.2}, "what": "one periodic stack of amorphous B₁O₁.₀₉N₀.₂₇ and GaN(0001), with two interfaces", "formula": "Ga120B60H18N138O72", "method": "Quenched from the melt with the learned potential PET-MAD, and partly relaxed in r²SCAN with the channel's inner planes held. The barriers use this stack's line-up, HSE06 edges for the channel, and dielectric-dependent PBE0 edges for the vibrating glass. The channel is two mirrored halves, whose backs are capped with hydrogen and face each other across a gap.", "check_against_measurements": {"summary": "Barriers for holes were compared with 18 photoemission values from three groups, mostly of simple oxides on GaN. A change of insulator within one group's values was 0.63 eV off, against 1.03 eV for predicting no change, but among the metal oxides alone it was hardly better than predicting no change. Barriers for electrons failed the same check (1.6 eV off, no better than no change), and oxynitrides, the interface's own dipole and the other properties are unchecked.", "properties": {"barrier for holes": {"bar": "missed, with an error in a change of 0.63 eV, where 0.5 was allowed and predicting no change gives 1.03", "least_change_taken_as_resolved": "0.65 eV"}}, "failed": {"barrier for electrons": "an error in a change of 1.63 eV, against a bar of 0.50 and 1.60 for predicting no change"}}, "known_limit": "Against 12 measured cases on GaN and SiC, ten of this method's conduction edges were within about 0.8 eV, as often high as low. MgO's was about 3 eV too low, and that of an oxide of Al and Ti 1.5 eV too high. So a change in the barrier for electrons between insulators was no better than predicting none.", "caveats": ["By our own rule, a cell is partly crystallised if its cations' strongest Bragg peak is over half a perfect crystal's. Glassy ones have 0.15 to 0.4 of it, and some lie between.", "The hybrid's gaps of these glasses can miss those of real films by about 2 eV either way. Silica's is 9.9 eV against a measured 8.9 (Afanas'ev and Stesmans, 2000), and MgO's barriers on GaN are 2.3 eV for holes and 0.1 for electrons, against a measured 1.2 and 2.8 (Supardan and colleagues, 2019)."], "quench_ps": 13.8, "partly_crystallised": false, "strongest_bragg_peak_of_the_cations": 0.141, "barriers_ev": {"electrons": 4.504, "holes": 0.708}, "r2scan_gap_at_one_k_point_ev": 0.501, "largest_force_left_ev_angstrom": 0.081, "structure_from_learned_potential": {"lattice_angstrom": [[9.567, 5.524, 0.0], [-9.567, 5.524, 0.0], [0.0, 0.0, 48.096]], "sites_fractional": [["Ga", 0.0106, 0.4968, 0.5832], ["Ga", 0.1691, 0.8344, 0.5813], ["Ga", 0.0035, 0.0029, 0.5853], ["Ga", 0.1626, 0.3496, 0.5833], ["Ga", 0.3165, 0.6512, 0.5883], ["Ga", 0.3309, 0.1709, 0.5829], ["Ga", 0.5091, 0.5056, 0.5848], ["Ga", 0.6628, 0.8323, 0.5773], ["Ga", 0.4938, 0.9985, 0.5808], ["Ga", 0.6633, 0.3255, 0.5836], ["Ga", 0.8432, 0.6635, 0.5832], ["Ga", 0.8349, 0.1683, 0.5839], ["N", 0.1672, 0.6688, 0.5688], ["N", 0.3321, 0.0062, 0.5686], ["N", 0.1641, 0.1756, 0.5717], ["N", 0.3431, 0.5032, 0.5709], ["N", 0.4941, 0.8305, 0.5704], ["N", 0.5015, 0.3361, 0.5709], ["N", 0.6755, 0.6697, 0.5706], ["N", 0.8337, 0.9988, 0.5712], ["N", 0.665, 0.1611, 0.57], ["N", 0.8337, 0.4902, 0.5707], ["N", 0.0026, 0.8374, 0.5704], ["N", 0.9922, 0.326, 0.5672], ["Ga", 0.1672, 0.6665, 0.5292], ["Ga", 0.3328, 0.0009, 0.5286], ["Ga", 0.166, 0.1684, 0.5302], ["Ga", 0.335, 0.5012, 0.5302], ["Ga", 0.4969, 0.8321, 0.5293], ["Ga", 0.5001, 0.3338, 0.5298], ["Ga", 0.6677, 0.6654, 0.529], ["Ga", 0.8353, 0.0018, 0.5294], ["Ga", 0.6673, 0.1664, 0.5294], ["Ga", 0.8339, 0.4977, 0.5298], ["Ga", 0.0005, 0.8343, 0.5296], ["Ga", 0.9991, 0.3326, 0.5282], ["N", 0.0, 0.5, 0.5161], ["N", 0.1667, 0.8333, 0.5161], ["N", 0.0, 0.0, 0.5161], ["N", 0.1667, 0.3333, 0.5161], ["N", 0.3333, 0.6667, 0.5161], ["N", 0.3333, 0.1667, 0.5161], ["N", 0.5, 0.5, 0.5161], ["N", 0.6667, 0.8333, 0.5161], ["N", 0.5, 0.0, 0.5161], ["N", 0.6667, 0.3333, 0.5161], ["N", 0.8333, 0.6667, 0.5161], ["N", 0.8333, 0.1667, 0.5161], ["Ga", 0.0, 0.5, 0.4754], ["Ga", 0.1667, 0.8333, 0.4754], ["Ga", 0.0, 0.0, 0.4754], ["Ga", 0.1667, 0.3333, 0.4754], ["Ga", 0.3333, 0.6667, 0.4754], ["Ga", 0.3333, 0.1667, 0.4754], ["Ga", 0.5, 0.5, 0.4754], ["Ga", 0.6667, 0.8333, 0.4754], ["Ga", 0.5, 0.0, 0.4754], ["Ga", 0.6667, 0.3333, 0.4754], ["Ga", 0.8333, 0.6667, 0.4754], ["Ga", 0.8333, 0.1667, 0.4754], ["N", 0.1667, 0.6667, 0.4621], ["N", 0.3333, 1.0, 0.4621], ["N", 0.1667, 0.1667, 0.4621], ["N", 0.3333, 0.5, 0.4621], ["N", 0.5, 0.8333, 0.4621], ["N", 0.5, 0.3333, 0.4621], ["N", 0.6667, 0.6667, 0.4621], ["N", 0.8333, 1.0, 0.4621], ["N", 0.6667, 0.1667, 0.4621], ["N", 0.8333, 0.5, 0.4621], ["N", 0.0, 0.8333, 0.4621], ["N", 1.0, 0.3333, 0.4621], ["Ga", 0.1667, 0.6667, 0.4214], ["Ga", 0.3333, 1.0, 0.4214], ["Ga", 0.1667, 0.1667, 0.4214], ["Ga", 0.3333, 0.5, 0.4214], ["Ga", 0.5, 0.8333, 0.4214], ["Ga", 0.5, 0.3333, 0.4214], ["Ga", 0.6667, 0.6667, 0.4214], ["Ga", 0.8333, 1.0, 0.4214], ["Ga", 0.6667, 0.1667, 0.4214], ["Ga", 0.8333, 0.5, 0.4214], ["Ga", 0.0, 0.8333, 0.4214], ["Ga", 1.0, 0.3333, 0.4214], ["N", 0.0, 0.5, 0.4081], ["N", 0.1667, 0.8333, 0.4081], ["N", 0.0, 0.0, 0.4081], ["N", 0.1667, 0.3333, 0.4081], ["N", 0.3333, 0.6667, 0.4081], ["N", 0.3333, 0.1667, 0.4081], ["N", 0.5, 0.5, 0.4081], ["N", 0.6667, 0.8333, 0.4081], ["N", 0.5, 0.0, 0.4081], ["N", 0.6667, 0.3333, 0.4081], ["N", 0.8333, 0.6667, 0.4081], ["N", 0.8333, 0.1667, 0.4081], ["Ga", 0.0, 0.5, 0.3674], ["Ga", 0.1667, 0.8333, 0.3674], ["Ga", 0.0, 0.0, 0.3674], ["Ga", 0.1667, 0.3333, 0.3674], ["Ga", 0.3333, 0.6667, 0.3674], ["Ga", 0.3333, 0.1667, 0.3674], ["Ga", 0.5, 0.5, 0.3674], ["Ga", 0.6667, 0.8333, 0.3674], ["Ga", 0.5, 0.0, 0.3674], ["Ga", 0.6667, 0.3333, 0.3674], ["Ga", 0.8333, 0.6667, 0.3674], ["Ga", 0.8333, 0.1667, 0.3674], ["N", 0.1667, 0.6667, 0.3541], ["N", 0.3333, 1.0, 0.3541], ["N", 0.1667, 0.1667, 0.3541], ["N", 0.3333, 0.5, 0.3541], ["N", 0.5, 0.8333, 0.3541], ["N", 0.5, 0.3333, 0.3541], ["N", 0.6667, 0.6667, 0.3541], ["N", 0.8333, 1.0, 0.3541], ["N", 0.6667, 0.1667, 0.3541], ["N", 0.8333, 0.5, 0.3541], ["N", 0.0, 0.8333, 0.3541], ["N", 1.0, 0.3333, 0.3541], ["H", 0.3333, 1.0, 0.3328], ["H", 0.1667, 0.1667, 0.3328], ["H", 0.3333, 0.5, 0.3328], ["H", 0.5, 0.8333, 0.3328], ["H", 0.6667, 0.6667, 0.3328], ["H", 0.6667, 0.1667, 0.3328], ["H", 0.8333, 0.5, 0.3328], ["H", 0.0, 0.8333, 0.3328], ["H", 1.0, 0.3333, 0.3328], ["Ga", 0.005, 0.5032, 0.0011], ["Ga", 0.1674, 0.8342, 0.9996], ["Ga", 0.999, 0.9958, 0.0012], ["Ga", 0.1607, 0.3256, 0.0024], ["Ga", 0.3345, 0.668, 0.0001], ["Ga", 0.3297, 0.1763, 0.9993], ["Ga", 0.4999, 0.4968, 0.0067], ["Ga", 0.6736, 0.831, 0.9987], ["Ga", 0.5013, 0.0014, 0.0067], ["Ga", 0.6745, 0.3319, 0.9998], ["Ga", 0.8302, 0.6606, 0.002], ["Ga", 0.8391, 0.1715, 0.0008], ["N", 0.1728, 0.6715, 0.0139], ["N", 0.3349, 0.0077, 0.0119], ["N", 0.163, 0.1625, 0.0154], ["N", 0.3309, 0.4969, 0.0127], ["N", 0.505, 0.8339, 0.0124], ["N", 0.5057, 0.3319, 0.0129], ["N", 0.6639, 0.6642, 0.0154], ["N", 0.8344, 0.0011, 0.0131], ["N", 0.6694, 0.1644, 0.0149], ["N", 0.8358, 0.4969, 0.0141], ["N", 0.9981, 0.8277, 0.0135], ["N", 0.0032, 0.3375, 0.015], ["Ga", 0.1671, 0.6673, 0.0542], ["Ga", 0.3317, 0.0009, 0.0542], ["Ga", 0.1659, 0.1657, 0.055], ["Ga", 0.3315, 0.4995, 0.0547], ["Ga", 0.5013, 0.832, 0.0543], ["Ga", 0.501, 0.3314, 0.0545], ["Ga", 0.6677, 0.6679, 0.0554], ["Ga", 0.8338, 0.0004, 0.0538], ["Ga", 0.6687, 0.1678, 0.0552], ["Ga", 0.8339, 0.4994, 0.0544], ["Ga", 1.0, 0.8328, 0.0541], ["Ga", 0.0001, 0.334, 0.0548], ["N", 0.0, 0.5, 0.0673], ["N", 0.1667, 0.8333, 0.0673], ["N", 0.0, 0.0, 0.0673], ["N", 0.1667, 0.3333, 0.0673], ["N", 0.3333, 0.6667, 0.0673], ["N", 0.3333, 0.1667, 0.0673], ["N", 0.5, 0.5, 0.0673], ["N", 0.6667, 0.8333, 0.0673], ["N", 0.5, 0.0, 0.0673], ["N", 0.6667, 0.3333, 0.0673], ["N", 0.8333, 0.6667, 0.0673], ["N", 0.8333, 0.1667, 0.0673], ["Ga", 0.0, 0.5, 0.108], ["Ga", 0.1667, 0.8333, 0.108], ["Ga", 0.0, 0.0, 0.108], ["Ga", 0.1667, 0.3333, 0.108], ["Ga", 0.3333, 0.6667, 0.108], ["Ga", 0.3333, 0.1667, 0.108], ["Ga", 0.5, 0.5, 0.108], ["Ga", 0.6667, 0.8333, 0.108], ["Ga", 0.5, 0.0, 0.108], ["Ga", 0.6667, 0.3333, 0.108], ["Ga", 0.8333, 0.6667, 0.108], ["Ga", 0.8333, 0.1667, 0.108], ["N", 0.1667, 0.6667, 0.1213], ["N", 0.3333, 1.0, 0.1213], ["N", 0.1667, 0.1667, 0.1213], ["N", 0.3333, 0.5, 0.1213], ["N", 0.5, 0.8333, 0.1213], ["N", 0.5, 0.3333, 0.1213], ["N", 0.6667, 0.6667, 0.1213], ["N", 0.8333, 1.0, 0.1213], ["N", 0.6667, 0.1667, 0.1213], ["N", 0.8333, 0.5, 0.1213], ["N", 0.0, 0.8333, 0.1213], ["N", 1.0, 0.3333, 0.1213], ["Ga", 0.1667, 0.6667, 0.162], ["Ga", 0.3333, 1.0, 0.162], ["Ga", 0.1667, 0.1667, 0.162], ["Ga", 0.3333, 0.5, 0.162], ["Ga", 0.5, 0.8333, 0.162], ["Ga", 0.5, 0.3333, 0.162], ["Ga", 0.6667, 0.6667, 0.162], ["Ga", 0.8333, 1.0, 0.162], ["Ga", 0.6667, 0.1667, 0.162], ["Ga", 0.8333, 0.5, 0.162], ["Ga", 0.0, 0.8333, 0.162], ["Ga", 1.0, 0.3333, 0.162], ["N", 0.0, 0.5, 0.1753], ["N", 0.1667, 0.8333, 0.1753], ["N", 0.0, 0.0, 0.1753], ["N", 0.1667, 0.3333, 0.1753], ["N", 0.3333, 0.6667, 0.1753], ["N", 0.3333, 0.1667, 0.1753], ["N", 0.5, 0.5, 0.1753], ["N", 0.6667, 0.8333, 0.1753], ["N", 0.5, 0.0, 0.1753], ["N", 0.6667, 0.3333, 0.1753], ["N", 0.8333, 0.6667, 0.1753], ["N", 0.8333, 0.1667, 0.1753], ["Ga", 0.0, 0.5, 0.216], ["Ga", 0.1667, 0.8333, 0.216], ["Ga", 0.0, 0.0, 0.216], ["Ga", 0.1667, 0.3333, 0.216], ["Ga", 0.3333, 0.6667, 0.216], ["Ga", 0.3333, 0.1667, 0.216], ["Ga", 0.5, 0.5, 0.216], ["Ga", 0.6667, 0.8333, 0.216], ["Ga", 0.5, 0.0, 0.216], ["Ga", 0.6667, 0.3333, 0.216], ["Ga", 0.8333, 0.6667, 0.216], ["Ga", 0.8333, 0.1667, 0.216], ["N", 0.1667, 0.6667, 0.2293], ["N", 0.3333, 1.0, 0.2293], ["N", 0.1667, 0.1667, 0.2293], ["N", 0.3333, 0.5, 0.2293], ["N", 0.5, 0.8333, 0.2293], ["N", 0.5, 0.3333, 0.2293], ["N", 0.6667, 0.6667, 0.2293], ["N", 0.8333, 1.0, 0.2293], ["N", 0.6667, 0.1667, 0.2293], ["N", 0.8333, 0.5, 0.2293], ["N", 0.0, 0.8333, 0.2293], ["N", 1.0, 0.3333, 0.2293], ["H", 0.3333, 1.0, 0.2505], ["H", 0.1667, 0.1667, 0.2505], ["H", 0.3333, 0.5, 0.2505], ["H", 0.5, 0.8333, 0.2505], ["H", 0.6667, 0.6667, 0.2505], ["H", 0.6667, 0.1667, 0.2505], ["H", 0.8333, 0.5, 0.2505], ["H", 0.0, 0.8333, 0.2505], ["H", 1.0, 0.3333, 0.2505], ["O", 0.0884, 0.3881, 0.8217], ["B", 0.7396, 0.2203, 0.9505], ["O", 0.2402, 0.5864, 0.6561], ["B", 0.9533, 0.1112, 0.7193], ["N", 0.8545, 0.2071, 0.9624], ["B", 0.7791, 0.0805, 0.6444], ["N", 0.7378, 0.7526, 0.6909], ["O", 0.6085, 0.941, 0.8381], ["B", 0.5362, 0.1564, 0.634], ["O", 0.6678, 0.9303, 0.6945], ["O", 0.9093, 0.1822, 0.7362], ["B", 0.8262, 0.8618, 0.8518], ["O", 0.3041, 0.3442, 0.6931], ["B", 0.668, 0.0312, 0.9119], ["N", 0.1462, 0.4847, 0.6097], ["B", 0.2262, 0.4212, 0.7588], ["N", 0.0142, 0.5646, 0.821], ["B", 0.5919, 0.304, 0.7134], ["O", 0.1955, 0.8482, 0.9626], ["B", 0.9756, 0.3038, 0.7506], ["O", 0.3, 0.1424, 0.6211], ["B", 0.6178, 0.6173, 0.6907], ["B", 0.9013, 0.5032, 0.8416], ["B", 0.6022, 0.8858, 0.669], ["B", 0.4186, 0.0306, 0.6753], ["O", 0.4778, 0.3188, 0.7158], ["O", 0.2399, 0.6045, 0.8022], ["B", 0.4438, 0.4021, 0.6988], ["B", 0.7578, 0.8865, 0.7035], ["B", 0.9261, 0.4475, 0.8931], ["B", 0.2159, 0.2526, 0.9507], ["O", 0.2042, 0.2243, 0.9233], ["N", 0.4591, 0.7713, 0.6708], ["N", 0.3926, 0.236, 0.8532], ["O", 0.419, 0.1228, 0.7745], ["O", 0.91, 0.723, 0.6627], ["O", 0.08, 0.1745, 0.7069], ["B", 0.2893, 0.0764, 0.7858], ["O", 0.7182, 0.8527, 0.8682], ["B", 0.2787, 0.2206, 0.6398], ["N", 0.1571, 0.7515, 0.7857], ["B", 0.9859, 0.0883, 0.8636], ["B", 0.6329, 0.0429, 0.8193], ["O", 0.0315, 0.3834, 0.6548], ["O", 0.5886, 0.7043, 0.7504], ["O", 0.6161, 0.2736, 0.6208], ["B", 0.9788, 0.2367, 0.9481], ["O", 0.5997, 0.1962, 0.7253], ["O", 0.4579, 0.0211, 0.621], ["O", 0.2723, 0.1141, 0.8116], ["B", 0.5313, 0.4844, 0.8126], ["O", 0.4217, 0.9938, 0.7022], ["O", 0.1104, 0.408, 0.7453], ["O", 0.6554, 0.6268, 0.9271], ["B", 0.4219, 0.7462, 0.698], ["N", 0.9182, 0.4525, 0.8671], ["O", 0.6643, 0.9483, 0.6447], ["O", 0.6751, 0.2809, 0.9638], ["B", 0.2636, 0.7169, 0.786], ["O", 0.3885, 0.7842, 0.7724], ["B", 0.6833, 0.59, 0.9034], ["B", 0.4389, 0.8303, 0.7469], ["N", 0.413, 0.7246, 0.725], ["O", 0.7782, 0.7708, 0.7799], ["O", 0.2133, 0.8328, 0.618], ["B", 0.6566, 0.9314, 0.8635], ["O", 0.6321, 0.9996, 0.885], ["O", 0.8499, 0.1572, 0.6681], ["B", 0.0353, 0.0301, 0.6497], ["O", 0.506, 0.5604, 0.7098], ["O", 0.0079, 0.1636, 0.8062], ["B", 0.1174, 0.8037, 0.9392], ["B", 0.783, 0.2293, 0.7862], ["B", 0.0957, 0.215, 0.9074], ["O", 0.7768, 0.6106, 0.9659], ["B", 0.0234, 0.552, 0.9377], ["O", 0.0547, 0.8711, 0.9271], ["O", 0.8874, 0.9413, 0.927], ["N", 0.7732, 0.1401, 0.8095], ["O", 0.9336, 0.4414, 0.9202], ["B", 0.3667, 0.6891, 0.6469], ["O", 0.3213, 0.2704, 0.9674], ["O", 0.1706, 0.9793, 0.7719], ["O", 0.3714, 0.6783, 0.9626], ["O", 0.9051, 0.6418, 0.6173], ["O", 0.5775, 0.5462, 0.6221], ["B", 0.761, 0.8982, 0.9395], ["O", 0.5568, 0.5752, 0.7915], ["B", 0.6935, 0.4533, 0.675], ["B", 0.6397, 0.6817, 0.7744], ["N", 0.1619, 0.1583, 0.6594], ["O", 0.9081, 0.3182, 0.7734], ["O", 0.5199, 0.047, 0.8088], ["B", 0.8656, 0.6169, 0.6434], ["O", 0.2506, 0.5154, 0.9225], ["O", 0.6741, 0.9424, 0.9306], ["O", 0.1083, 0.2758, 0.9634], ["B", 0.1154, 0.5201, 0.8154], ["O", 0.5235, 0.15, 0.6631], ["B", 0.1044, 0.3022, 0.8027], ["O", 0.896, 0.1226, 0.8499], ["O", 0.9974, 0.9928, 0.6233], ["O", 0.0343, 0.5229, 0.9642], ["B", 0.1392, 0.4849, 0.6391], ["O", 0.9423, 0.9463, 0.6705], ["O", 0.418, 0.7218, 0.6216], ["O", 0.0874, 0.6814, 0.9261], ["O", 0.9601, 0.9551, 0.861], ["O", 0.7862, 0.4848, 0.6545], ["N", 0.85, 0.1793, 0.6228], ["O", 0.3078, 0.9363, 0.6605], ["O", 0.7085, 0.399, 0.6991], ["N", 0.7119, 0.5548, 0.8804], ["B", 0.4618, 0.6153, 0.7363], ["B", 0.7205, 0.6786, 0.9528], ["B", 0.5876, 0.1958, 0.9113], ["B", 0.5072, 0.4646, 0.6433], ["O", 0.666, 0.2335, 0.7788], ["B", 0.5345, 0.1348, 0.7871], ["B", 0.8538, 0.7781, 0.8029], ["O", 0.3579, 0.5003, 0.7499], ["O", 0.5198, 0.9714, 0.7434], ["O", 0.3713, 0.3628, 0.6413], ["O", 0.089, 0.1814, 0.8804], ["B", 0.5169, 0.0574, 0.7232], ["N", 0.497, 0.2211, 0.9008], ["O", 0.047, 0.0054, 0.9649], ["B", 0.8947, 0.1436, 0.8219], ["B", 0.1048, 0.8485, 0.7822], ["B", 0.3714, 0.2351, 0.8248], ["B", 0.3178, 0.9296, 0.6321], ["B", 0.1807, 0.2247, 0.6866], ["O", 0.4433, 0.347, 0.8072], ["O", 0.2039, 0.3447, 0.783], ["B", 0.8653, 0.8052, 0.6731], ["O", 0.989, 0.2253, 0.9202], ["O", 0.5816, 0.5275, 0.8388], ["N", 0.9789, 0.7713, 0.7995], ["B", 0.441, 0.2308, 0.8767], ["N", 0.5719, 0.4837, 0.6733], ["O", 0.8662, 0.9668, 0.72], ["O", 0.8015, 0.7901, 0.8281], ["B", 0.925, 0.2596, 0.6474], ["B", 0.0364, 0.6795, 0.8041], ["N", 0.7207, 0.8021, 0.9629], ["B", 0.6916, 0.5279, 0.8516], ["O", 0.783, 0.5088, 0.835], ["B", 0.9987, 0.9399, 0.9402], ["B", 0.3094, 0.5986, 0.9414], ["N", 0.6752, 0.1565, 0.9236]]}, "structure_after_r2scan": {"lattice_angstrom": [[9.567, 5.524, 0.0], [-9.567, 5.524, 0.0], [0.0, 0.0, 48.096]], "sites_fractional": [["Ga", 0.0079, 0.4991, 0.5844], ["Ga", 0.1698, 0.8345, 0.5812], ["Ga", 0.0024, 0.0044, 0.5847], ["Ga", 0.1619, 0.3504, 0.5835], ["Ga", 0.3159, 0.6501, 0.5887], ["Ga", 0.3295, 0.1705, 0.5828], ["Ga", 0.509, 0.504, 0.5844], ["Ga", 0.6621, 0.8317, 0.5783], ["Ga", 0.4937, 0.9989, 0.5811], ["Ga", 0.6622, 0.3254, 0.5836], ["Ga", 0.8446, 0.6614, 0.5825], ["Ga", 0.8349, 0.1695, 0.5842], ["N", 0.1664, 0.6684, 0.5689], ["N", 0.3323, 0.0064, 0.5685], ["N", 0.164, 0.1764, 0.5712], ["N", 0.3436, 0.5035, 0.5707], ["N", 0.4941, 0.8312, 0.5705], ["N", 0.5004, 0.3344, 0.5705], ["N", 0.6765, 0.6702, 0.5705], ["N", 0.8323, 0.9993, 0.571], ["N", 0.6644, 0.1612, 0.5701], ["N", 0.8304, 0.4877, 0.5694], ["N", 0.0028, 0.8381, 0.5704], ["N", 0.9917, 0.328, 0.5675], ["Ga", 0.1669, 0.666, 0.5294], ["Ga", 0.333, 0.001, 0.5287], ["Ga", 0.1663, 0.1691, 0.5303], ["Ga", 0.335, 0.5012, 0.5303], ["Ga", 0.4969, 0.8322, 0.5296], ["Ga", 0.5001, 0.3336, 0.5298], ["Ga", 0.6679, 0.6658, 0.5293], ["Ga", 0.8346, 0.0017, 0.5297], ["Ga", 0.6672, 0.1666, 0.5296], ["Ga", 0.8334, 0.4971, 0.5295], ["Ga", 0.0006, 0.8344, 0.5297], ["Ga", 0.9989, 0.333, 0.5286], ["N", 0.0, 0.5, 0.5161], ["N", 0.1667, 0.8333, 0.5161], ["N", 0.0, 0.0, 0.5161], ["N", 0.1667, 0.3333, 0.5161], ["N", 0.3333, 0.6667, 0.5161], ["N", 0.3333, 0.1667, 0.5161], ["N", 0.5, 0.5, 0.5161], ["N", 0.6667, 0.8333, 0.5161], ["N", 0.5, 0.0, 0.5161], ["N", 0.6667, 0.3333, 0.5161], ["N", 0.8333, 0.6667, 0.5161], ["N", 0.8333, 0.1667, 0.5161], ["Ga", 0.0, 0.5, 0.4754], ["Ga", 0.1667, 0.8333, 0.4754], ["Ga", 0.0, 0.0, 0.4754], ["Ga", 0.1667, 0.3333, 0.4754], ["Ga", 0.3333, 0.6667, 0.4754], ["Ga", 0.3333, 0.1667, 0.4754], ["Ga", 0.5, 0.5, 0.4754], ["Ga", 0.6667, 0.8333, 0.4754], ["Ga", 0.5, 0.0, 0.4754], ["Ga", 0.6667, 0.3333, 0.4754], ["Ga", 0.8333, 0.6667, 0.4754], ["Ga", 0.8333, 0.1667, 0.4754], ["N", 0.1667, 0.6667, 0.4621], ["N", 0.3333, 1.0, 0.4621], ["N", 0.1667, 0.1667, 0.4621], ["N", 0.3333, 0.5, 0.4621], ["N", 0.5, 0.8333, 0.4621], ["N", 0.5, 0.3333, 0.4621], ["N", 0.6667, 0.6667, 0.4621], ["N", 0.8333, 1.0, 0.4621], ["N", 0.6667, 0.1667, 0.4621], ["N", 0.8333, 0.5, 0.4621], ["N", 0.0, 0.8333, 0.4621], ["N", 1.0, 0.3333, 0.4621], ["Ga", 0.1667, 0.6667, 0.4214], ["Ga", 0.3333, 1.0, 0.4214], ["Ga", 0.1667, 0.1667, 0.4214], ["Ga", 0.3333, 0.5, 0.4214], ["Ga", 0.5, 0.8333, 0.4214], ["Ga", 0.5, 0.3333, 0.4214], ["Ga", 0.6667, 0.6667, 0.4214], ["Ga", 0.8333, 1.0, 0.4214], ["Ga", 0.6667, 0.1667, 0.4214], ["Ga", 0.8333, 0.5, 0.4214], ["Ga", 0.0, 0.8333, 0.4214], ["Ga", 1.0, 0.3333, 0.4214], ["N", 0.0, 0.5, 0.4081], ["N", 0.1667, 0.8333, 0.4081], ["N", 0.0, 0.0, 0.4081], ["N", 0.1667, 0.3333, 0.4081], ["N", 0.3333, 0.6667, 0.4081], ["N", 0.3333, 0.1667, 0.4081], ["N", 0.5, 0.5, 0.4081], ["N", 0.6667, 0.8333, 0.4081], ["N", 0.5, 0.0, 0.4081], ["N", 0.6667, 0.3333, 0.4081], ["N", 0.8333, 0.6667, 0.4081], ["N", 0.8333, 0.1667, 0.4081], ["Ga", 0.0, 0.5, 0.3674], ["Ga", 0.1667, 0.8333, 0.3674], ["Ga", 0.0, 0.0, 0.3674], ["Ga", 0.1667, 0.3333, 0.3674], ["Ga", 0.3333, 0.6667, 0.3674], ["Ga", 0.3333, 0.1667, 0.3674], ["Ga", 0.5, 0.5, 0.3674], ["Ga", 0.6667, 0.8333, 0.3674], ["Ga", 0.5, 0.0, 0.3674], ["Ga", 0.6667, 0.3333, 0.3674], ["Ga", 0.8333, 0.6667, 0.3674], ["Ga", 0.8333, 0.1667, 0.3674], ["N", 0.1667, 0.6667, 0.3541], ["N", 0.3333, 1.0, 0.3541], ["N", 0.1667, 0.1667, 0.3541], ["N", 0.3333, 0.5, 0.3541], ["N", 0.5, 0.8333, 0.3541], ["N", 0.5, 0.3333, 0.3541], ["N", 0.6667, 0.6667, 0.3541], ["N", 0.8333, 1.0, 0.3541], ["N", 0.6667, 0.1667, 0.3541], ["N", 0.8333, 0.5, 0.3541], ["N", 0.0, 0.8333, 0.3541], ["N", 1.0, 0.3333, 0.3541], ["H", 0.3333, 1.0, 0.3328], ["H", 0.1667, 0.1667, 0.3328], ["H", 0.3333, 0.5, 0.3328], ["H", 0.5, 0.8333, 0.3328], ["H", 0.6667, 0.6667, 0.3328], ["H", 0.6667, 0.1667, 0.3328], ["H", 0.8333, 0.5, 0.3328], ["H", 0.0, 0.8333, 0.3328], ["H", 1.0, 0.3333, 0.3328], ["Ga", 0.0035, 0.5032, 0.0002], ["Ga", 0.1658, 0.8341, 0.9986], ["Ga", 0.9983, 0.9964, 0.0003], ["Ga", 0.1601, 0.3261, 0.0017], ["Ga", 0.3336, 0.6682, 0.9996], ["Ga", 0.3287, 0.1777, 0.9985], ["Ga", 0.4992, 0.4966, 0.0049], ["Ga", 0.6731, 0.8314, 0.998], ["Ga", 0.5003, 0.0022, 0.0058], ["Ga", 0.6733, 0.332, 0.9987], ["Ga", 0.8267, 0.6592, 0.001], ["Ga", 0.8376, 0.172, 0.9997], ["N", 0.1718, 0.6719, 0.0135], ["N", 0.3332, 0.0078, 0.0116], ["N", 0.1622, 0.1629, 0.0151], ["N", 0.3305, 0.4974, 0.0126], ["N", 0.5039, 0.8345, 0.0122], ["N", 0.5051, 0.3321, 0.0127], ["N", 0.6622, 0.6644, 0.0151], ["N", 0.834, 0.002, 0.0128], ["N", 0.6687, 0.165, 0.0145], ["N", 0.8346, 0.497, 0.0136], ["N", 0.9961, 0.8271, 0.0129], ["N", 0.0023, 0.3377, 0.0146], ["Ga", 0.1669, 0.6673, 0.0537], ["Ga", 0.3314, 0.0011, 0.0537], ["Ga", 0.1657, 0.1658, 0.0546], ["Ga", 0.3317, 0.4995, 0.0542], ["Ga", 0.5014, 0.8323, 0.0539], ["Ga", 0.5011, 0.3319, 0.054], ["Ga", 0.6672, 0.6676, 0.0549], ["Ga", 0.8337, 0.0007, 0.0533], ["Ga", 0.6688, 0.1678, 0.0547], ["Ga", 0.8337, 0.4995, 0.0538], ["Ga", 0.9994, 0.8325, 0.0536], ["Ga", 0.9999, 0.3341, 0.0543], ["N", 0.0, 0.5, 0.0673], ["N", 0.1667, 0.8333, 0.0673], ["N", 0.0, 0.0, 0.0673], ["N", 0.1667, 0.3333, 0.0673], ["N", 0.3333, 0.6667, 0.0673], ["N", 0.3333, 0.1667, 0.0673], ["N", 0.5, 0.5, 0.0673], ["N", 0.6667, 0.8333, 0.0673], ["N", 0.5, 0.0, 0.0673], ["N", 0.6667, 0.3333, 0.0673], ["N", 0.8333, 0.6667, 0.0673], ["N", 0.8333, 0.1667, 0.0673], ["Ga", 0.0, 0.5, 0.108], ["Ga", 0.1667, 0.8333, 0.108], ["Ga", 0.0, 0.0, 0.108], ["Ga", 0.1667, 0.3333, 0.108], ["Ga", 0.3333, 0.6667, 0.108], ["Ga", 0.3333, 0.1667, 0.108], ["Ga", 0.5, 0.5, 0.108], ["Ga", 0.6667, 0.8333, 0.108], ["Ga", 0.5, 0.0, 0.108], ["Ga", 0.6667, 0.3333, 0.108], ["Ga", 0.8333, 0.6667, 0.108], ["Ga", 0.8333, 0.1667, 0.108], ["N", 0.1667, 0.6667, 0.1213], ["N", 0.3333, 1.0, 0.1213], ["N", 0.1667, 0.1667, 0.1213], ["N", 0.3333, 0.5, 0.1213], ["N", 0.5, 0.8333, 0.1213], ["N", 0.5, 0.3333, 0.1213], ["N", 0.6667, 0.6667, 0.1213], ["N", 0.8333, 1.0, 0.1213], ["N", 0.6667, 0.1667, 0.1213], ["N", 0.8333, 0.5, 0.1213], ["N", 0.0, 0.8333, 0.1213], ["N", 1.0, 0.3333, 0.1213], ["Ga", 0.1667, 0.6667, 0.162], ["Ga", 0.3333, 1.0, 0.162], ["Ga", 0.1667, 0.1667, 0.162], ["Ga", 0.3333, 0.5, 0.162], ["Ga", 0.5, 0.8333, 0.162], ["Ga", 0.5, 0.3333, 0.162], ["Ga", 0.6667, 0.6667, 0.162], ["Ga", 0.8333, 1.0, 0.162], ["Ga", 0.6667, 0.1667, 0.162], ["Ga", 0.8333, 0.5, 0.162], ["Ga", 0.0, 0.8333, 0.162], ["Ga", 1.0, 0.3333, 0.162], ["N", 0.0, 0.5, 0.1753], ["N", 0.1667, 0.8333, 0.1753], ["N", 0.0, 0.0, 0.1753], ["N", 0.1667, 0.3333, 0.1753], ["N", 0.3333, 0.6667, 0.1753], ["N", 0.3333, 0.1667, 0.1753], ["N", 0.5, 0.5, 0.1753], ["N", 0.6667, 0.8333, 0.1753], ["N", 0.5, 0.0, 0.1753], ["N", 0.6667, 0.3333, 0.1753], ["N", 0.8333, 0.6667, 0.1753], ["N", 0.8333, 0.1667, 0.1753], ["Ga", 0.0, 0.5, 0.216], ["Ga", 0.1667, 0.8333, 0.216], ["Ga", 0.0, 0.0, 0.216], ["Ga", 0.1667, 0.3333, 0.216], ["Ga", 0.3333, 0.6667, 0.216], ["Ga", 0.3333, 0.1667, 0.216], ["Ga", 0.5, 0.5, 0.216], ["Ga", 0.6667, 0.8333, 0.216], ["Ga", 0.5, 0.0, 0.216], ["Ga", 0.6667, 0.3333, 0.216], ["Ga", 0.8333, 0.6667, 0.216], ["Ga", 0.8333, 0.1667, 0.216], ["N", 0.1667, 0.6667, 0.2293], ["N", 0.3333, 1.0, 0.2293], ["N", 0.1667, 0.1667, 0.2293], ["N", 0.3333, 0.5, 0.2293], ["N", 0.5, 0.8333, 0.2293], ["N", 0.5, 0.3333, 0.2293], ["N", 0.6667, 0.6667, 0.2293], ["N", 0.8333, 1.0, 0.2293], ["N", 0.6667, 0.1667, 0.2293], ["N", 0.8333, 0.5, 0.2293], ["N", 0.0, 0.8333, 0.2293], ["N", 1.0, 0.3333, 0.2293], ["H", 0.3333, 1.0, 0.2505], ["H", 0.1667, 0.1667, 0.2505], ["H", 0.3333, 0.5, 0.2505], ["H", 0.5, 0.8333, 0.2505], ["H", 0.6667, 0.6667, 0.2505], ["H", 0.6667, 0.1667, 0.2505], ["H", 0.8333, 0.5, 0.2505], ["H", 0.0, 0.8333, 0.2505], ["H", 1.0, 0.3333, 0.2505], ["O", 0.1079, 0.4149, 0.8257], ["B", 0.7358, 0.22, 0.9491], ["O", 0.244, 0.5884, 0.6558], ["B", 0.9627, 0.1041, 0.7212], ["N", 0.8516, 0.2073, 0.9612], ["B", 0.7762, 0.0874, 0.6451], ["N", 0.7403, 0.7517, 0.6886], ["O", 0.619, 0.9587, 0.836], ["B", 0.5366, 0.1605, 0.6344], ["O", 0.6781, 0.9308, 0.6945], ["O", 0.9226, 0.1735, 0.7392], ["B", 0.8332, 0.8718, 0.8504], ["O", 0.3105, 0.3425, 0.6931], ["B", 0.6654, 0.0335, 0.9104], ["N", 0.1473, 0.4855, 0.6096], ["B", 0.2467, 0.4291, 0.7614], ["N", 0.0389, 0.5932, 0.8245], ["B", 0.6018, 0.3038, 0.7124], ["O", 0.1923, 0.8511, 0.9618], ["B", 0.9919, 0.3009, 0.752], ["O", 0.3025, 0.1447, 0.6208], ["B", 0.6212, 0.6157, 0.6895], ["B", 0.9152, 0.5194, 0.842], ["B", 0.6079, 0.8866, 0.6698], ["B", 0.4173, 0.032, 0.6757], ["O", 0.4858, 0.3155, 0.7146], ["O", 0.27, 0.636, 0.8085], ["B", 0.4496, 0.4001, 0.6992], ["B", 0.7648, 0.8829, 0.7038], ["B", 0.9219, 0.4494, 0.8923], ["B", 0.2165, 0.2601, 0.9503], ["O", 0.208, 0.2343, 0.923], ["N", 0.4648, 0.77, 0.671], ["N", 0.3858, 0.2416, 0.8514], ["O", 0.4324, 0.1343, 0.7708], ["O", 0.8465, 0.7386, 0.6437], ["O", 0.0845, 0.1695, 0.7068], ["B", 0.3029, 0.0847, 0.7824], ["O", 0.7222, 0.8623, 0.8657], ["B", 0.2824, 0.2232, 0.6399], ["N", 0.1845, 0.7753, 0.7886], ["B", 0.9908, 0.1011, 0.8627], ["B", 0.645, 0.0633, 0.8178], ["O", 0.0288, 0.3911, 0.6545], ["O", 0.6067, 0.7093, 0.749], ["O", 0.6191, 0.2786, 0.6213], ["B", 0.978, 0.2413, 0.9472], ["O", 0.611, 0.1943, 0.7227], ["O", 0.4598, 0.0259, 0.6208], ["O", 0.2838, 0.12, 0.8084], ["B", 0.5546, 0.4846, 0.8095], ["O", 0.4209, 0.9935, 0.7023], ["O", 0.129, 0.396, 0.7462], ["O", 0.663, 0.6404, 0.9251], ["B", 0.4266, 0.7415, 0.6983], ["N", 0.9162, 0.448, 0.8661], ["O", 0.6664, 0.9521, 0.6452], ["O", 0.6709, 0.2798, 0.963], ["B", 0.2891, 0.7382, 0.7898], ["O", 0.4026, 0.7847, 0.7728], ["B", 0.6934, 0.6059, 0.9011], ["B", 0.4482, 0.8302, 0.747], ["N", 0.4233, 0.7239, 0.7253], ["O", 0.798, 0.7903, 0.7788], ["O", 0.2179, 0.8351, 0.6175], ["B", 0.662, 0.9424, 0.8613], ["O", 0.6362, 0.0077, 0.8832], ["O", 0.8427, 0.1679, 0.6685], ["B", 0.0389, 0.0372, 0.649], ["O", 0.514, 0.5584, 0.7092], ["O", 0.0241, 0.196, 0.806], ["B", 0.1099, 0.8027, 0.9389], ["B", 0.7964, 0.2481, 0.7846], ["B", 0.0994, 0.2241, 0.9068], ["O", 0.7603, 0.6034, 0.9657], ["B", 0.0179, 0.5522, 0.9368], ["O", 0.0408, 0.8648, 0.9273], ["O", 0.8854, 0.9499, 0.9269], ["N", 0.7856, 0.1615, 0.8083], ["O", 0.9262, 0.4439, 0.9197], ["B", 0.3729, 0.6898, 0.6471], ["O", 0.3216, 0.2793, 0.9677], ["O", 0.1847, 0.9861, 0.7684], ["O", 0.3698, 0.6775, 0.9623], ["O", 0.9162, 0.6189, 0.6144], ["O", 0.5835, 0.5394, 0.6207], ["B", 0.7567, 0.9023, 0.9387], ["O", 0.5963, 0.5671, 0.7866], ["B", 0.7083, 0.4671, 0.6755], ["B", 0.6654, 0.6886, 0.7723], ["N", 0.1659, 0.1619, 0.6592], ["O", 0.9215, 0.3326, 0.7714], ["O", 0.5329, 0.0662, 0.8064], ["B", 0.8594, 0.6241, 0.6387], ["O", 0.2443, 0.5206, 0.9217], ["O", 0.6671, 0.941, 0.929], ["O", 0.1082, 0.2822, 0.9629], ["B", 0.1427, 0.5508, 0.8205], ["O", 0.5204, 0.1525, 0.6632], ["B", 0.1268, 0.3336, 0.8064], ["O", 0.9046, 0.1381, 0.8489], ["O", 0.0033, 0.0127, 0.6222], ["O", 0.0311, 0.5236, 0.9635], ["B", 0.1402, 0.4881, 0.6392], ["O", 0.9455, 0.9463, 0.6688], ["O", 0.4235, 0.72, 0.6214], ["O", 0.0844, 0.6825, 0.9255], ["O", 0.9656, 0.9686, 0.8597], ["O", 0.8173, 0.52, 0.6579], ["N", 0.8472, 0.1846, 0.623], ["O", 0.3076, 0.9382, 0.6602], ["O", 0.7181, 0.4028, 0.6984], ["N", 0.7259, 0.5779, 0.8779], ["B", 0.4757, 0.6182, 0.7365], ["B", 0.7157, 0.6804, 0.9517], ["B", 0.5874, 0.2006, 0.9095], ["B", 0.5142, 0.463, 0.6427], ["O", 0.68, 0.2514, 0.776], ["B", 0.5486, 0.1531, 0.7845], ["B", 0.8713, 0.7925, 0.802], ["O", 0.3754, 0.503, 0.7503], ["O", 0.5264, 0.9709, 0.7424], ["O", 0.3763, 0.3654, 0.6405], ["O", 0.094, 0.1918, 0.88], ["B", 0.5211, 0.0563, 0.7227], ["N", 0.4997, 0.2275, 0.8982], ["O", 0.0482, 0.0124, 0.9642], ["B", 0.9062, 0.1666, 0.8212], ["B", 0.1237, 0.8617, 0.7819], ["B", 0.3815, 0.2384, 0.8225], ["B", 0.3204, 0.9326, 0.6322], ["B", 0.1858, 0.2234, 0.687], ["O", 0.4684, 0.3457, 0.805], ["O", 0.2346, 0.3825, 0.7882], ["B", 0.8462, 0.8092, 0.6664], ["O", 0.9914, 0.2331, 0.9195], ["O", 0.5924, 0.5343, 0.8359], ["N", 0.9968, 0.7873, 0.7987], ["B", 0.4403, 0.2371, 0.8743], ["N", 0.5801, 0.4848, 0.6719], ["O", 0.8751, 0.9601, 0.7199], ["O", 0.8138, 0.7982, 0.827], ["B", 0.9198, 0.2672, 0.6478], ["B", 0.0622, 0.7063, 0.8068], ["N", 0.7185, 0.8048, 0.962], ["B", 0.7051, 0.544, 0.8494], ["O", 0.7994, 0.5259, 0.8336], ["B", 0.9931, 0.9424, 0.94], ["B", 0.3054, 0.5997, 0.9411], ["N", 0.6733, 0.1591, 0.9223]]}, "definitions": "The barrier for holes is the channel's valence edge less the insulator's, and that for electrons is the insulator's conduction edge less the channel's. By our own rule, the glass's valence edge passes over one filled level for every 20 anions, which in oxides usually puts it 0.2 to 0.7 eV under the highest, and with nitrogen can put it further. Its conduction edge passes over up to as many empty levels that are spread over fewer than ten atoms.", "run_times": ["r²SCAN and HSE06 on the channel's crystal (4 atoms): 11 s on 16 vCPUs (Intel Xeon).", "melt, quench and vibrations of the glass with PET-MAD, 6 runs (137 atoms): 1,628 to 3,449 s each on 4 vCPUs (AMD EPYC, Intel Xeon).", "r²SCAN relaxation of the glass in the DFT code, 6 runs (137 atoms): 357 to 791 s each on 16 vCPUs (AMD EPYC, Intel Xeon).", "levels of the glass in the DFT code, once with HSE06 and twice with dielectric-dependent PBE0, 6 runs (137 atoms): 206 to 301 s each on 16 vCPUs (AMD EPYC).", "melt and quench of the insulator on the channel with PET-MAD, 10 runs (318 atoms): 726 to 1,515 s each on 16 vCPUs (AMD EPYC, Intel Xeon).", "r²SCAN relaxation of the stack in the DFT code, 10 runs (408 atoms): 439 to 1,673 s each on 16 vCPUs (AMD EPYC, Intel Xeon)."]}